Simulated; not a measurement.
{"material": "amorphous Ta₇₇Y₂₃ oxide", "family": "amorphous high-κ oxides", "design": {"base": "Ta", "second": "Y", "second_percent": 23, "third": null, "third_percent": 0, "fourth": null, "fourth_percent": 0, "nitrogen": 0}, "nominal_atomic_percent": {"O": 69.42, "Ta": 23.55, "Y": 7.03}, "method": "One cell of this glass, which learned potentials quenched from the melt and DFT then relaxed. One cell's values scatter about the glass's. Springs kept the hot anions from pairing. So fast a quench leaves more disorder than a real glass has, and the composition may really crystallise or unmix. VASP then calculated the cells in r²SCAN+rVV10 at one k-point, without spin. A learned potential proposes how the ions follow a strain or a field, and directions in which it slides are pinned. That can leave one cell's modulus a fifth too high. The moduli are Voigt's averages, an upper bound. Neighbours are counted within 1.32 times the cation's usual distance to its three nearest anions, and their means are over the cations. The mean bond length averages each kind of bond's median. The formation energy is from the elements' crystals and molecules, with no correction. The electrons' responses are plain r²SCAN's. The spectrum is of independent electrons on a finer mesh, with the empty bands raised by HSE06's shift. Tauc's line is fitted where α is 30,000 to 200,000 per cm, and no gap is given where it ends well below the cells' lowest transitions. The index is at 633 nm, from ε∞ in a finite field, with that spectrum's dispersion.", "check_against_measurements": {"summary": "Against measurements on dense films and bulk glasses of oxides and oxynitrides, this method's mean error, and its root-mean-square error in a change, were: density 1% low and 5% (45 cases); Young's modulus 18% low and 21% (29 cases); index 1% high and 3% (34 cases); dielectric constant κ 3% low and 37% (76 cases); Tauc gap 13% low and 23% (31 cases, and 1 with no value). Over amorphous materials of all sorts, they were 1% high and 2% for 50 bond lengths, and 1% high and 13% for 53 coordination numbers. No formation energy or thermal conductivity was compared.", "properties": {"density": {"bar": "met", "least_change_taken_as_resolved": "12%"}, "Young's modulus": {"bar": "missed, with an error in a change of 21% (23% among films), against a bar of 11% and 64% for predicting no change", "least_change_taken_as_resolved": "26%"}, "refractive index": {"bar": "missed, with an error in a change of 4.1% among films, against a bar of 3.5% and 19% for predicting no change", "least_change_taken_as_resolved": "7%"}, "dielectric constant κ": {"bar": "missed, with an error in a change of 37% (45% among films), against a bar of 15% and 90% for predicting no change", "least_change_taken_as_resolved": "57%"}, "Tauc gap": {"bar": "missed, with an error in a change of 23%, against a bar of 9% and 39% for predicting no change", "least_change_taken_as_resolved": "26%"}, "mean bond length": {"bar": "missed, with an error in a change of 2.7% among films, against a bar of 2% and 22% for predicting no change", "least_change_taken_as_resolved": "4%"}, "mean coordination number": {"bar": "missed, with an error in a change of 13% (15% among films), against a bar of 10% and 69% for predicting no change", "least_change_taken_as_resolved": "17%"}}}, "atoms_in_the_cell": {"O": 68, "Ta": 23, "Y": 7}, "density_g_per_cm3": 7.221, "youngs_modulus_gpa": 62.618, "mean_coordination": 5.733, "mean_bond_length_angstrom": 2.038, "formation_energy_ev_per_atom": -3.211, "static_dielectric_constant": 19.203, "refractive_index": 2.063, "tauc_gap_ev": 4.792, "bulk_modulus_gpa": 68.537, "shear_modulus_gpa": 23.231, "electronic_dielectric_constant": 4.097, "hse06_gap_between_levels_at_gamma_ev": 4.903, "failures": [], "structure_from_the_learned_potential": {"cubic_cell_side_angstrom": 11.199, "positions_angstrom": {"O": [[1.125, 11.039, 5.946], [11.106, 4.729, 0.589], [5.163, 3.178, 2.204], [7.276, 9.047, 2.089], [7.417, 7.643, 10.54], [7.768, 1.388, 10.747], [7.817, 9.866, 9.166], [1.128, 2.537, 7.809], [7.285, 6.55, 6.194], [10.28, 0.574, 9.38], [10.217, 1.96, 1.0], [3.017, 5.648, 0.666], [5.382, 0.849, 8.787], [2.244, 7.976, 1.589], [8.823, 10.806, 3.618], [1.542, 7.346, 5.375], [1.273, 5.051, 9.506], [2.76, 10.986, 8.784], [3.91, 2.72, 7.589], [6.531, 3.47, 9.174], [3.729, 4.336, 9.745], [2.899, 6.723, 3.473], [1.865, 2.666, 10.459], [4.132, 4.464, 4.777], [7.711, 2.973, 1.754], [4.41, 6.712, 5.837], [5.464, 6.12, 2.716], [8.785, 4.235, 10.603], [6.223, 1.942, 5.886], [10.596, 6.202, 7.325], [8.221, 6.091, 8.588], [3.105, 0.55, 2.44], [9.477, 5.415, 4.962], [4.611, 8.836, 2.4], [8.412, 5.378, 1.953], [6.229, 5.012, 0.309], [2.341, 5.131, 7.076], [5.73, 6.2, 9.043], [3.278, 9.756, 11.07], [9.882, 0.275, 6.584], [6.107, 9.551, 4.581], [0.541, 0.961, 3.266], [8.812, 3.76, 7.034], [1.395, 4.613, 4.472], [3.05, 7.159, 9.021], [0.727, 8.391, 10.235], [2.348, 2.175, 4.554], [1.101, 0.084, 0.39], [8.994, 10.207, 0.313], [4.788, 7.415, 0.178], [6.767, 4.381, 4.164], [5.734, 0.518, 2.873], [4.024, 1.246, 11.174], [0.028, 9.145, 7.566], [1.831, 3.048, 1.768], [0.145, 6.725, 2.88], [10.365, 4.006, 2.849], [0.389, 9.371, 1.991], [5.091, 9.186, 8.716], [7.766, 1.44, 7.882], [11.193, 9.212, 4.418], [5.857, 4.313, 6.917], [2.635, 9.647, 3.845], [5.931, 10.491, 11.161], [8.67, 9.057, 5.801], [8.803, 7.617, 3.545], [10.623, 2.594, 5.081], [3.94, 0.262, 4.939]], "Ta": [[4.137, 6.176, 10.045], [6.49, 4.51, 2.215], [4.361, 10.593, 9.628], [5.799, 5.436, 5.534], [1.541, 9.302, 0.368], [0.634, 3.031, 3.831], [9.477, 3.593, 1.078], [2.716, 5.819, 5.284], [4.067, 7.115, 1.889], [1.969, 0.269, 4.367], [1.33, 8.135, 3.471], [7.891, 9.252, 3.932], [7.389, 9.281, 0.201], [2.418, 3.703, 8.341], [8.465, 0.451, 9.348], [4.7, 10.342, 3.551], [8.972, 5.554, 6.843], [9.678, 5.985, 3.252], [1.628, 4.391, 0.075], [10.421, 9.78, 6.054], [5.809, 2.352, 7.719], [7.23, 5.017, 9.874], [2.405, 1.401, 0.867]], "Y": [[4.635, 2.374, 4.279], [8.655, 1.941, 5.911], [6.902, 8.024, 8.322], [10.26, 11.13, 1.838], [0.981, 7.202, 8.35], [6.072, 1.448, 0.86], [0.819, 0.439, 8.121]]}}, "structure_relaxed_by_dft": {"cubic_cell_side_angstrom": 11.053, "positions_angstrom": {"O": [[0.997, 10.892, 5.849], [11.013, 4.766, 0.637], [5.012, 3.083, 2.048], [7.13, 8.864, 2.093], [7.59, 7.114, 10.715], [7.725, 1.232, 10.687], [7.625, 9.43, 9.05], [1.053, 2.559, 7.679], [7.217, 6.484, 5.836], [10.112, 0.334, 9.383], [10.183, 1.947, 0.812], [3.087, 5.66, 0.771], [5.37, 1.012, 8.941], [2.277, 7.931, 1.602], [8.715, 10.652, 3.586], [1.521, 7.324, 5.364], [1.205, 4.991, 9.416], [2.732, 11.041, 8.526], [3.918, 2.76, 7.612], [6.532, 3.726, 9.025], [3.63, 4.349, 9.773], [2.876, 6.664, 3.471], [1.83, 2.651, 10.351], [3.994, 4.426, 4.669], [7.611, 2.917, 1.59], [4.395, 6.681, 5.766], [5.482, 6.04, 2.858], [8.794, 4.325, 10.332], [6.204, 1.906, 5.92], [10.539, 6.067, 7.046], [8.117, 6.315, 8.271], [3.088, 0.5, 2.456], [9.243, 5.136, 4.792], [4.558, 8.773, 2.436], [8.276, 5.305, 1.85], [6.033, 5.013, 0.234], [2.344, 5.148, 7.091], [5.707, 6.368, 8.839], [3.162, 9.536, 10.699], [9.7, 0.225, 6.653], [6.03, 9.373, 4.673], [0.563, 0.98, 3.099], [8.716, 3.708, 7.063], [1.282, 4.632, 4.499], [3.028, 7.129, 9.084], [0.57, 8.13, 10.164], [2.323, 2.188, 4.522], [1.054, 0.04, 0.336], [8.747, 9.911, 0.288], [4.927, 7.431, 0.262], [6.586, 4.041, 4.015], [5.725, 0.514, 2.897], [3.865, 1.12, 0.002], [0.051, 8.98, 7.537], [1.822, 3.085, 1.795], [0.186, 6.599, 2.831], [10.198, 3.861, 2.751], [0.355, 9.265, 1.98], [4.974, 9.251, 8.244], [7.679, 1.366, 7.915], [10.938, 9.025, 4.378], [5.826, 4.304, 6.685], [2.596, 9.529, 3.894], [5.808, 10.189, 10.947], [8.461, 8.905, 5.864], [8.733, 7.481, 3.548], [10.482, 2.485, 5.024], [3.883, 0.307, 4.976]], "Ta": [[4.233, 6.159, 9.986], [6.367, 4.381, 2.059], [4.27, 10.508, 9.385], [5.724, 5.373, 5.245], [1.478, 9.116, 0.325], [0.63, 3.032, 3.799], [9.391, 3.558, 0.934], [2.67, 5.791, 5.291], [4.081, 7.03, 1.944], [1.93, 0.303, 4.316], [1.294, 8.045, 3.442], [7.785, 9.09, 3.894], [7.2, 8.896, 0.16], [2.373, 3.646, 8.305], [8.304, 0.206, 9.295], [4.652, 10.231, 3.621], [8.876, 5.47, 6.668], [9.559, 5.844, 3.144], [1.692, 4.399, 0.138], [10.265, 9.603, 6.05], [5.854, 2.473, 7.762], [7.318, 5.365, 9.775], [2.291, 1.372, 0.918]], "Y": [[4.695, 2.374, 4.274], [8.53, 1.9, 5.903], [6.653, 8.074, 7.529], [10.066, 10.993, 1.722], [0.984, 7.018, 8.273], [5.932, 1.32, 0.78], [0.718, 0.48, 8.028]]}}, "run_times": ["melt and quench on the learned potential PET-MAD-S 1.6, 6 runs (98 atoms): 3,336 to 4,563 s each on 4 vCPUs (Intel Xeon).", "r²SCAN+rVV10 relaxation in VASP, 6 runs (98 atoms): 467 to 918 s each on 16 vCPUs (AMD EPYC, Intel Xeon).", "r²SCAN response to a field in VASP, 4 runs (98 atoms): 1,255 to 2,391 s each on 16 vCPUs (AMD EPYC, Intel Xeon).", "r²SCAN+rVV10 force constants in VASP, 4 runs (98 atoms): 394 to 748 s each on 16 vCPUs (AMD EPYC, Intel Xeon).", "r²SCAN+rVV10 elastic constants in VASP, 6 runs (98 atoms): 728 to 3,315 s each on 16 vCPUs (AMD EPYC, Intel Xeon).", "HSE06 levels in VASP, 4 runs (98 atoms): 221 to 450 s each on 16 vCPUs (AMD EPYC, Intel Xeon).", "r²SCAN optical spectrum in VASP, 4 runs (98 atoms): 665 to 1,255 s each on 16 vCPUs (AMD EPYC, Intel Xeon)."]}